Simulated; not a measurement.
{"formula": "RbVSe2", "space_group": "Fddd", "property": "relaxed structure and formation energy", "method": {"name": "r²SCAN+rVV10", "program": "dft", "known_error": "On compounds with a large volume per atom in our tests, it missed measured formation enthalpies by 0.06 eV per atom and volumes by 1.7% on average. Its competing phases and elements may have used one too. Put on one zero, their energies agreed within 0.13 meV per atom in nine of ten, but about one magnetic run in fifty ended in another state."}, "notes": ["A learned potential took the relaxation's first steps, and DFT finished it. No distortion of lower symmetry was looked for, except any that an order of spins or orbitals brings, so the crystal may be unstable against one.", "The hull is built from a list of measured and predicted phases of these elements, in the same method. Most of those were relaxed by a learned potential and then loosely by DFT, which in a few left the potential's cell as it was.", "In our tests the cohesive energies of 22 transition metals missed by 0.4 eV per atom on average, and a compound carries its elements' errors in proportion.", "A label such as V1 counts that element's sites, in the structure's order.", "The formation energy is relative to bcc Rb, bcc V and trigonal Se.", "Its gap is called direct or indirect in the zone of the magnetic cell, which is twice as large as the crystal's primitive cell and folds its bands.", "Without a U, the gap in r²SCAN+rVV10 of a compound with moments on an open d shell can be several times too narrow.", "r²SCAN+rVV10 can choose the wrong magnetic order, or give one to a crystal that really has none."], "caution": "Some of these results are doubtful; see the notes after them.", "values": {"formation_energy_eV_per_atom": -1.14, "energy_above_hull_meV_per_atom": 64, "cohesive_energy_eV_per_atom": 3.93, "band_gap_eV": 0.58, "gap_is_direct": true, "least_direct_gap_eV": 0.58, "density_g_per_cm3": 4.03, "volume_Å3_per_atom": 30.29, "magnetic_order": "antiferromagnetic", "kind_of_order_is_decided_in_this_method": true, "net_moment_μB_per_formula_unit": 0.0, "dimensions_of_bonding": 3, "is_polar": false, "nearest_neighbours_Å": {"V–Se": 2.38, "Rb–Se": 3.58}, "neighbours": {"Rb": "8 Se at 3.58 to 3.68 Å", "V1": "4 Se at 2.38 Å and 2 V at 2.97 Å [VSe₄ tetrahedron, angles 104 to 113°]", "V2": "4 Se at 2.40 Å and 2 V at 2.97 Å [VSe₄ tetrahedron, angles 102 to 114°]", "Se": "2 V at 2.38 and 2.40 Å (77° apart) and 4 Rb at 3.58 to 3.68 Å"}, "lowest_mixture_of_other_formulas": [{"formula": "Rb3VSe4", "space_group": "Pnma", "share_of_atoms": 0.667, "formation_energy_eV_per_atom": -1.274, "structure_is_from": "Alexandria"}, {"formula": "VSe", "space_group": "P6_3/mmc", "share_of_atoms": 0.333, "formation_energy_eV_per_atom": -1.064, "structure_is_from": "the Materials Project"}], "energy_above_that_mixture_meV_per_atom": 64}, "structure": {"origin_choice": 2, "cell": {"a": 5.937, "b": 13.489, "c": 24.203}, "sites": [["Rb", "16g", 0.125, 0.125, 0.3023], ["V", "8a", 0.125, 0.125, 0.125], ["V", "8b", 0.125, 0.125, 0.625], ["Se", "32h", 0.1211, 0.2756, 0.429]], "relaxed_in": "r²SCAN+rVV10", "before_relaxation": {"source": "a calculated one from the Materials Project", "space_group": "Fddd", "origin_choice": 2, "cell": {"a": 6.02, "b": 13.99, "c": 24.49}, "sites": [["Rb", "16g", 0.125, 0.125, 0.3027], ["V", "8a", 0.125, 0.125, 0.125], ["V", "8b", 0.125, 0.125, 0.625], ["Se", "32h", 0.1232, 0.2766, 0.428]]}}, "notes_on_the_results": {"notes": ["Through its 4 Se, each V shares edges with 2 V. That count leaves out Rb.", "Another structure of this formula, one built by analogy with a form of NaVSe₂, in space group R-3m, lies 3 meV per atom below the crystal, which counts as a tie, and its volume is about 18% smaller.", "The relaxed crystal is itself among the listed phases, one from the Materials Project, and the Materials Project or the COD lists a sample in its space group.", "In its magnetic order, a distortion strains the crystal by up to 0.3% and shifts atoms by up to 0.09 Å, which is averaged out in the structure that is given."]}, "run_times": {"relaxation_and_ground_state": ["r²SCAN+rVV10 single point, 2 runs (16 atoms): 13 s (48 k-points, light settings) and 35 s (20 k-points, spin-polarised) on 4 vCPUs (AMD EPYC).", "r²SCAN+rVV10 single point, 21 runs (spin-polarised): from 15 s (16 atoms, 48 k-points, light settings) to 67 s (16 atoms, 225 k-points) on 16 vCPUs, summing to 14 min.", "r²SCAN+rVV10 relaxation, 4 runs (spin-polarised): from 39 s (16 atoms, 80 k-points, 5 steps) to 63 s (32 atoms, 24 k-points, 7 steps) on 16 vCPUs (AMD EPYC), summing to 3.6 min.", "r²SCAN+rVV10 single point with band energies, 3 runs (32 atoms, 48 k-points, spin-polarised): from 70 s (bands at 16 k-points) to 2.1 min (bands at 70 k-points) on 16 vCPUs (AMD EPYC), summing to 4.6 min.", "Together these used 5.9 vCPU-hours."]}}